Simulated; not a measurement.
{"formula": "Y2SiCl2", "space_group": "P-3m1", "property": "refractive index and optical absorption", "method": {"name": "r²SCAN+rVV10 by independent particles, moved to HSE06's gap, without excitons, local fields, phonons or spin–orbit coupling", "program": "dft", "known_error": "In our tests on 54 crystals with direct gaps over 1.2 eV, it missed the refractive index measured below the gap by 3% on average, while Abbe numbers were about a quarter too high, and absorption near the edge was often only half the measured."}, "notes": ["Local fields would lower the index and the absorption most for light polarised perpendicular to its layers. In our tests on four layered semiconductors, that index less the one within the layers was 0.2 to 0.6 too high, so a large birefringence may be half the real one, and a small one many times too small or of the wrong sign."], "caution": "The crystal's structure or ground state is in some doubt; see the notes after the results.", "values": {"refractive_index_at_long_wavelengths": 3.56, "electronic_permittivity": 13.1, "refractive_index_at_589_nm": 1.89, "refractive_index_at_589_nm_by_polarisation": {"across c": 1.27, "along c": 3.12}, "birefringence_at_long_wavelengths": 1.345, "birefringence_at_589_nm": 1.849, "abbe_number": null, "onset_of_direct_absorption_at_1_per_μm_eV": 0.82, "onset_above_band_gap_eV": 0.53, "onset_of_direct_absorption_at_10_per_μm_eV": 0.89, "direct_absorption_at_589_nm_per_μm": 36, "efficiency_of_an_ideal_solar_cell_0.5_μm_thick_by_direct_absorption_percent": 3.1}, "structure": {"cell": {"a": 4.048, "c": 9.184}, "sites": [["Y", "2d", "1/3", "2/3", 0.1759], ["Si", "1a", 0, 0, 0], ["Cl", "2d", "1/3", "2/3", 0.6546]], "relaxed_in": "r²SCAN+rVV10", "starting_structure": "a calculated one from the Open Quantum Materials Database"}, "ground_state": {"method": "r²SCAN+rVV10", "program": "dft", "energy_above_hull_meV_per_atom": 0, "magnetic_order": "none"}, "notes_on_the_results": {"notes": ["Every transition is moved up by 0.27 eV, which makes the least direct gap 0.82 eV, as in HSE06. The band gap in HSE06 is 0.28 eV, and without phonons nothing is absorbed between the two.", "The transition across r²SCAN+rVV10's least direct gap, at M, is allowed: its Kane energy 2|p|²/m is 1.57 eV, as a mean over polarisations (2.4 across c and 0.00 along c).", "Some polarisation reaches 1 per μm at 0.82 eV, and at 1.58 eV all of them do, a spread of 0.76 eV. By axis, it is first reached at 0.82 eV across c and 1.58 eV along c.", "Up to 8 eV, the mean ε₂, smoothed by 0.1 eV, has peaks of 17 at 1.1 eV, 5.2 at 3.3 eV and 6.5 at 5.1 eV.", "Light of 589 nm lies above the direct gap, so the index there is the real part of a complex one, which we haven't tested and which can change fast with the wavelength. The mean index doesn't rise from 656 nm to 486, where it is 2.83 and 1.87, so it has no Abbe number.", "The mean indices, the absorption, its onsets and the efficiency are from n and k averaged over the three principal polarisations, whose permittivities are the eigenvalues of the complex tensor. The electronic permittivity is the mean of those eigenvalues in the static limit, and so needn't be the mean index squared. At 589 nm the three polarisations have indices of 1.27, 1.27 and 3.12, and coefficients 4πk/λ of 49, 49 and 11 per μm. Where the polarisations differ much, a real film or powder can be far from their mean, depending on its grains' size and orientation. Strong transitions at lower photon energies push at least one polarisation's ε₁ near or below zero there. Local fields and those transitions' lifetimes would move and weaken that resonance, so the values at this wavelength are only rough.", "Sunlight (AM1.5G) offers 69.0 mA/cm² above the band gap of 0.28 eV, of which a film 500 nm thick on a mirror, with no reflection at its front, absorbs 53.4 by direct transitions. With only the radiative loss of a perfect absorber with that gap, a film's efficiency would be 3.1%.", "The onsets share the error of HSE06's gap. In our tests on 27 semiconductors to which it gave under 1 eV, HSE06 missed the measured gap by 0.2 eV on average.", "The remaining notes are on the crystal's structure and ground state.", "In r²SCAN+rVV10, a gap as narrow as this crystal's is often half the real one, or less."]}, "run_times": {"this_property": ["HSE06 single point with band energies, 2 runs (5 atoms, 144 k-points): 11 s (bands at 2 k-points) and 15 s (bands at 6 k-points) on 16 vCPUs (AMD EPYC).", "r²SCAN+rVV10 single point with independent-particle optics (5 atoms, 243 k-points, 55 bands, k·p interpolation between the k-points): 17 s on 4 vCPUs (Intel Xeon).", "r²SCAN+rVV10 single point with independent-particle optics (5 atoms, 243 k-points, 1 k-point for the optics, 19 empty bands): 9 s on 4 vCPUs (Intel Xeon).", "Together these used 8.7 vCPU-minutes."]}}